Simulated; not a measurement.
{"title": "HF breaking the last Si–O back bond of (*O)SiCl₃, on amorphous SiO₂ with 4.1 OH per nm² (after 2 HCl), at site 1", "sort": "cleavage of the last back bond", "process": "chemical etching, by neutral molecules or atoms in a vacuum, with no ions, light or solvent", "equation": "(*O)SiCl₃ + HF(g) → *OH + SiCl₃F(g)", "notation": "A star marks an atom that is bound to the rest of the solid, a dot a dangling bond, and (g) one molecule or atom in the gas.", "surface": "amorphous SiO₂ with 4.1 OH per nm². On the reacting Si atom, Cl took the place of OH. The surface had already been through (*O)₃SiCl + HCl(g) → (*O)₂SiCl₂ + *OH. Then came (*O)₂SiCl₂ + HCl(g) → (*O)SiCl₃ + *OH. Each earlier step gave the lowest such product that a search found, whatever its barrier. The values are those of this slab's site 1 alone, and a glass's other sites can differ widely, even with the same formula.", "molecules": ["HF, hydrogen fluoride"], "series": [{"series": "A molecule breaks one of a surface atom's bonds (the proton's relay: none; the surface: amorphous SiO₂ with 4.1 OH per nm²; the site: 1; the bond: to *O (a back bond); the atom's end groups: Cl₃; the atom's bonds to the solid: 1; the earlier steps: 2 × HCl)", "what_changes": "the etchant", "here": "HF"}, {"series": "A molecule breaks one of a surface atom's bonds (the etchant: HF; the proton's relay: none; the atom's end groups: Cl₃; the atom's bonds to the solid: 1; the earlier steps: 2 × HCl; the kind of bond: one to the solid)", "what_changes": "the surface and its site", "here": "amorphous SiO₂ with 4.1 OH per nm²; site 1; (*O)SiCl₃; bond to *O (a back bond)"}, {"series": "A molecule breaks one of a surface atom's bonds (the etchant: HF; the proton's relay: none; the surface: amorphous SiO₂ with 4.1 OH per nm²; the site: 1; the atom's end groups at first: Cl; the kind of bond: one to the solid; the earlier steps' gas: HCl)", "what_changes": "the number of earlier steps on that atom", "here": "2, (*O)SiCl₃, bond to *O (a back bond)"}], "method": {"slab": "The slab was cut from a glass that the learned potential PET-MAD-S 1.6 quenched from the melt, and that r²SCAN+rVV10 relaxed to zero stress. Its lower part is held, and the cut bonds there are capped with H or OH. That potential chose which silanols to condense, and annealed the top, and r²SCAN+rVV10 then chose among several forms. For this record DFT relaxed all but the 34 held atoms of the slab's 104 (Si₂₉H₁₃O₅₉Cl₃), in a periodic cell of 12.05 by 12.04 Å at 91° (1.45 nm²) that is 27.5 Å high. The cell's sides and the held atoms' places were set beforehand, with our DFT code, another plane-wave PAW code.", "dft": "Plane-wave PAW DFT in VASP 6.6.1, with a cutoff of 500 eV, the Γ point alone, Gaussian smearing of 0.01 eV and a dipole correction. Each gas is one molecule in a box, at the same cutoff. The PAW datasets are VASP's Cl_h, F_GW_new, H_GW, O_GW_new and Si, whose projectors are applied in real space on slabs. Structures were converged on r²SCAN+rVV10's own forces, to 0.03 eV/Å unless a doubt says otherwise, by our optimiser, in which a learned potential only chooses the next point. Each energy is then a single point from a fresh start, with its total moment held at a whole number. Where a closed shell on a slab had orbitals that polarise easily, or a narrow gap, a start with opposed moments was tried too, and a triplet if that won, if the gap was narrow or, in r²SCAN+rVV10, if one atom had filled and empty levels close together. A molecule with a small gap was tried at other total moments. Other methods began from r²SCAN+rVV10's moments, and on a slab kept an open shell's total. The lowest state is given, and that search can miss a lower one. The values in HSE06-D3(BJ), rev-vdW-DF2 and RPBE are such single points on r²SCAN+rVV10's structures, and not those methods' own minima or saddles. RPBE has no dispersion term, so can put a state that dispersion binds, as it does a large adsorbed molecule, far too high. Short launches in RPBE start each run, seed its spins, and print the charges of r²SCAN+rVV10's orbitals, which they then hold still. Their energies and forces, of which VASP can warn, aren't used. HSE06's exact exchange is on VASP's coarser grid (PRECFOCK = Fast), which by an estimate puts about 1% of such cases off by 0.02 to 0.05 eV, or over 10% of a small value.", "search": "Paths were searched with the potential PET-MAD (PET-MAD-S 1.6, learned from r²SCAN without spin), with D3(BJ) added. From 1 choice of reacting atoms it relaxed 179 poses with the bonds half made, tried to climb from 26 of them to saddles, and drove the bonds from 16 other starts, and found 37 paths, repeats included. 4 of the lowest paths were then tried in DFT. The record gives one that runs downhill from the gas if there is one, and otherwise the lowest, preferring those without side reactions. Each saddle has a negative curvature in DFT, and was followed down on both sides. A lower path, or another reaction altogether, may exist. Any barrier between the gas and the path's start wasn't searched for in DFT. Beside those counts, a second search from 40 new starts, with another learned potential, offered DFT one further path. The lowest product was also sought by a second search, from new starts. Adsorbed forms were then sought again, by 266 relaxations on PET-MAD, this time also keeping those in which a proton passes to a base. DFT relaxed 1 of the new forms. That further search for adsorbed forms also began on O atoms within 5.8 Å of the reacting atom, as it did in only a few like steps.", "clusters": "A value “on a cluster” is the slab's in HSE06-D3(BJ), plus the named method's less HSE06-D3(BJ)'s on H4Cl3FOSi2, which is cut from each structure around the reacting atoms, with H on its 3 cut bonds. A gas is its own cluster. Those runs are PySCF's, all-electron and scalar-relativistic (X2C), with density fitting and no counterpoise correction. The functionals are in x2c-TZVPPall with added diffuse functions, and the VV10 and rVV10 terms are evaluated on densities that were converged without them. CCSD(T) is on restricted Hartree–Fock orbitals in x2c-TZVPPall, with a frozen core, and without the empty natural orbitals that MP2 and HSE06 hardly fill. MP2 adds those orbitals and the step to x2c-QZVPPall with diffuse functions, without extrapolating. Whatever the cluster leaves out, such as most of a molecule's binding by dispersion, stays the hybrid's. As a test of the cut, the change from r²SCAN+rVV10 to HSE06-D3(BJ) in the barrier differs by 0.03 eV between cluster and slab, or 2% of that value. In six steps of deposition, ωB97M-V's values on a cluster lay a mean 0.07 eV (6%) from its values on the whole slab in our DFT code, mostly binding more, and 0.19 eV (25%) for one adsorption.", "zero_point_terms": "They are harmonic, from the vibrations of 8 atoms at and around the reacting bonds, with all the others held. DFT's are from central differences of 0.03 Å, which soften the turning of an X–H, so that a free H₂'s or HF's reads up to about 200i cm⁻¹. "}, "known_errors": ["Where 17 saddles from the same search were set against experiments, mostly for small molecules on silicon and metals, r²SCAN+rVV10's energy from the gas was off by 0.38 eV on average (70% of their mean size), and too low in 16. Against seven measured activation energies of eliminations from silanes, halodisilanes and germanes in the gas, r²SCAN+rVV10 with zero-point terms was off by 0.18 eV on average (8%), and missed our mark on the changes between like reactions (0.28 eV off, or about 100% of their mean size). On those molecules ωB97M-V (7%) and CCSD(T) (5%) met our marks. The highest step of one atom's removal didn't predict the measured activation energies of eight whole etches of Si and SiO₂, and missed our mark. Three of those, all by halogens or their atoms, had a stage for which no path to a stable product was found, and the other five were off by 0.8 eV on average (about 80%). These checks, and any counts of repeated searches, are from calculations in our DFT code, another code. The quickest 26 of 28 steps that were searched afresh in both codes had the same sort of outcome, though in one a search found only a part of the path. Their r²SCAN+rVV10 barriers and other energies differed by a mean 0.018 eV (under 2%), and by at most 0.05 eV but for two reaction energies (0.13 and 0.28 eV), whose searches probably found different products. The other 2 weren't compared.", "In a random 44 steps with a whole barrier, a harder search from another seed moved that by a mean 0.04 eV (3%), and lowered no highest saddle by over 0.05 eV, but in two it found only a barrier 0.3 or 0.5 eV (5 or 48%) higher. Of eight with a partial or stray path, it lowered one by 1.05 eV (75% of those barriers' mean). Of 11 with no barrier, it gave a saddle in one. ", "Energies are electronic ones, extrapolated to no smearing, with no zero-point, thermal or entropy terms and no spin–orbit coupling. They hold for this slab and coverage, and the slab's size wasn't varied for this case.", "A lower adsorbed form may still lie nearby. ", "A surface that earlier steps prepared may not be in its lowest form. "], "doubts": ["This is one patch of 1.5 nm² of one glass, whose sites differ from each other and from other patches'. It has strained small rings, and hollows about 5 Å deep."], "reacting_bonds": {"mechanism_searched": "The reacting Si atom gains F, and the O atom from which it parts gains H.", "site_and_mechanism": "directly", "bonds_to_form": ["Si74–F105", "O78–H106"], "bonds_to_break": ["F105–H106", "Si74–O78"]}, "outcome": "Two saddles were found on the path.", "values": [{"quantity": "barrier", "definition": "The energy of saddle 1 less that of the path's start. It's the path's largest rise from a minimum to a later saddle.", "eV": {"r²SCAN+rVV10": 1.35, "CCSD(T) on a cluster": 1.62, "HSE06-D3(BJ)": 1.49, "rev-vdW-DF2": 1.32, "RPBE": 1.61, "ωB97M-V on a cluster": 1.5}, "agreement": "The slab's 3 methods with dispersion span 0.17 eV, or 13% of r²SCAN+rVV10's value.", "zero_point_term_to_add_eV": {"r²SCAN+rVV10": -0.09}}, {"quantity": "saddle's energy from the gas", "definition": "The energy of saddle 1 less that of the reactants apart. It's negative where the saddle lies below the gas's level.", "eV": {"r²SCAN+rVV10": 0.7, "CCSD(T) on a cluster": 1.02, "HSE06-D3(BJ)": 0.89, "rev-vdW-DF2": 0.73, "RPBE": 1.31, "ωB97M-V on a cluster": 0.89}, "agreement": "The slab's 3 methods with dispersion agree on the sign, and span 0.19 eV, or 27% of r²SCAN+rVV10's value. RPBE, without dispersion, has the same sign as r²SCAN+rVV10.", "zero_point_term_to_add_eV": {"r²SCAN+rVV10": 0.0}}, {"quantity": "reverse barrier", "definition": "The energy of saddle 1 less that of the path's end. It's the largest such rise on the way back from the path's end.", "eV": {"r²SCAN+rVV10": 1.13, "CCSD(T) on a cluster": 1.35, "HSE06-D3(BJ)": 1.21, "rev-vdW-DF2": 1.08, "RPBE": 1.68, "ωB97M-V on a cluster": 1.26}, "agreement": "The slab's 3 methods with dispersion span 0.13 eV, or 12% of r²SCAN+rVV10's value.", "zero_point_term_to_add_eV": {"r²SCAN+rVV10": -0.1}}, {"quantity": "adsorption energy", "definition": "The energy of the path's start less that of the reactants apart. It's negative where the gas binds, before it reacts. Only places near the reacting sites were searched.", "eV": {"r²SCAN+rVV10": -0.64, "CCSD(T) on a cluster": -0.6, "HSE06-D3(BJ)": -0.61, "rev-vdW-DF2": -0.59, "RPBE": -0.3, "ωB97M-V on a cluster": -0.61}, "agreement": "The slab's 3 methods with dispersion agree on the sign, and span 0.05 eV, or 8% of r²SCAN+rVV10's value. RPBE, without dispersion, has the same sign as r²SCAN+rVV10.", "zero_point_term_to_add_eV": {"r²SCAN+rVV10": 0.08}}, {"quantity": "reaction energy", "definition": "The energy of the products apart less that of the reactants apart. It's negative where the step releases energy. The surface after was relaxed from this path's end, and may not be in its lowest form.", "eV": {"r²SCAN+rVV10": -0.1, "CCSD(T) on a cluster": 0.0, "HSE06-D3(BJ)": 0.01, "rev-vdW-DF2": -0.08, "RPBE": -0.52, "ωB97M-V on a cluster": -0.02}, "agreement": "The slab's 3 methods with dispersion lie on both sides of zero, and span 0.11 eV. RPBE, without dispersion, has the same sign as r²SCAN+rVV10.", "zero_point_term_to_add_eV": {"r²SCAN+rVV10": 0.08}}, {"quantity": "reaction energy to the lowest product found", "definition": "The same equation's energy, to the lowest product of a separate search over sites and conformers, which a learned potential proposed and DFT relaxed. No path to that product was calculated. This case's series take this value. Its route or site: directly. In it O78 is bonded to H106 and Si71; H106 is bonded to O78.", "eV": {"r²SCAN+rVV10": -0.29, "HSE06-D3(BJ)": -0.14, "rev-vdW-DF2": -0.26, "RPBE": -0.6}, "agreement": "The slab's 3 methods with dispersion agree on the sign, and span 0.15 eV, or 52% of r²SCAN+rVV10's value. RPBE, without dispersion, has the same sign as r²SCAN+rVV10."}, {"quantity": "reaction energy before anything leaves", "definition": "The energy of the path's end less that of the reactants apart.", "eV": {"r²SCAN+rVV10": -0.43, "CCSD(T) on a cluster": -0.32, "HSE06-D3(BJ)": -0.32, "rev-vdW-DF2": -0.35, "RPBE": -0.36, "ωB97M-V on a cluster": -0.37}, "agreement": "The slab's 3 methods with dispersion agree on the sign, and span 0.11 eV, or 26% of r²SCAN+rVV10's value. RPBE, without dispersion, has the same sign as r²SCAN+rVV10.", "zero_point_term_to_add_eV": {"r²SCAN+rVV10": 0.1}}, {"quantity": "desorption energy of what leaves", "definition": "The energy of the products apart less that of the path's end. It includes the surface's relaxation afterwards, and no barrier to it was searched for. In r²SCAN+rVV10 its surface after the step lies 0.19 eV above the lowest product found, so a better way to the gas may need up to that much less.", "eV": {"r²SCAN+rVV10": 0.33, "CCSD(T) on a cluster": 0.33, "HSE06-D3(BJ)": 0.34, "rev-vdW-DF2": 0.27, "RPBE": -0.16, "ωB97M-V on a cluster": 0.35}, "agreement": "The slab's 3 methods with dispersion agree on the sign, and span 0.07 eV, or 21% of r²SCAN+rVV10's value. RPBE, without dispersion, has the opposite sign to r²SCAN+rVV10.", "zero_point_term_to_add_eV": {"r²SCAN+rVV10": -0.01}}], "rate_constants": {"about": "log₁₀ of rates in s⁻¹ over one saddle at one site, by harmonic transition-state theory. Each takes its method's energies, and r²SCAN+rVV10's quantum vibrations of the atoms that the zero-point terms cover, with those under 50 cm⁻¹ raised to that. The spread is that of the methods with dispersion. It isn't the whole error, since tunnelling, other paths, anharmonic motion and the other atoms' entropy are left out. None is given where a barrier is too low for the theory, or from a molecule that the method binds by under 3kT. They haven't been checked against measurements, and aren't rates of growth or etching.", "tables": [{"of": "From the gas over saddle 1. It's for a free site and an ideal gas at 1 Torr, and holds while adsorbed molecules mostly desorb again. None is given where they would mostly fill the site.", "rates": [{"celsius": 25, "log10_per_second": {"r²SCAN+rVV10": null, "CCSD(T) on a cluster": -14.5, "HSE06-D3(BJ)": -12.2, "rev-vdW-DF2": -9.5, "RPBE": -19.4, "ωB97M-V on a cluster": -12.2}}, {"celsius": 250, "log10_per_second": {"r²SCAN+rVV10": -4.2, "CCSD(T) on a cluster": -7.3, "HSE06-D3(BJ)": -6.0, "rev-vdW-DF2": -4.5, "RPBE": -10.1, "ωB97M-V on a cluster": -6.0}, "spread_in_decades": 3.1}, {"celsius": 600, "log10_per_second": {"r²SCAN+rVV10": -1.6, "CCSD(T) on a cluster": -3.4, "HSE06-D3(BJ)": -2.6, "rev-vdW-DF2": -1.7, "RPBE": -5.1, "ωB97M-V on a cluster": -2.6}, "spread_in_decades": 1.8}]}, {"of": "From the path's start over saddle 1. The molecule can desorb instead, so this doesn't rank gases by how readily they react.", "rates": [{"celsius": 25, "log10_per_second": {"r²SCAN+rVV10": -9.2, "CCSD(T) on a cluster": -13.8, "HSE06-D3(BJ)": -11.7, "rev-vdW-DF2": -8.7, "RPBE": -13.7, "ωB97M-V on a cluster": -11.7}, "spread_in_decades": 5.1}, {"celsius": 250, "log10_per_second": {"r²SCAN+rVV10": 0.0, "CCSD(T) on a cluster": -2.6, "HSE06-D3(BJ)": -1.4, "rev-vdW-DF2": 0.3, "RPBE": -2.6, "ωB97M-V on a cluster": -1.4}, "spread_in_decades": 2.9}, {"celsius": 600, "log10_per_second": {"r²SCAN+rVV10": 4.9, "CCSD(T) on a cluster": 3.3, "HSE06-D3(BJ)": 4.1, "rev-vdW-DF2": 5.1, "RPBE": null, "ωB97M-V on a cluster": 4.1}, "spread_in_decades": 1.8}]}, {"of": "Backwards from the path's end over saddle 1. The molecule can desorb instead, so this doesn't rank gases by how readily they react.", "rates": [{"celsius": 25, "log10_per_second": {"r²SCAN+rVV10": -5.5, "CCSD(T) on a cluster": -9.2, "HSE06-D3(BJ)": -6.9, "rev-vdW-DF2": -4.7, "RPBE": null, "ωB97M-V on a cluster": -7.6}, "spread_in_decades": 4.5}, {"celsius": 250, "log10_per_second": {"r²SCAN+rVV10": 1.9, "CCSD(T) on a cluster": -0.2, "HSE06-D3(BJ)": 1.2, "rev-vdW-DF2": 2.4, "RPBE": null, "ωB97M-V on a cluster": 0.7}, "spread_in_decades": 2.6}, {"celsius": 600, "log10_per_second": {"r²SCAN+rVV10": 5.9, "CCSD(T) on a cluster": 4.7, "HSE06-D3(BJ)": 5.5, "rev-vdW-DF2": 6.2, "RPBE": null, "ωB97M-V on a cluster": 5.2}, "spread_in_decades": 1.5}]}]}, "notes": ["Where two minima follow each other on the path, the saddle between them wasn't located. They can differ in conformation or in bonding."], "states": {"about": "All of these are r²SCAN+rVV10's, unless a key names another method. An atom's number is its place in the cell, and a bonded neighbour is any atom within about 1.3 times the sum of the covalent radii, which at a saddle can be a mere contact. Energies count from the surface before the step, with any arriving gas far away. An imaginary wavenumber is from DFT's curvature along a direction that the optimiser's model gave, so its size is roughly a lower limit. Stiff vibrations are the harmonic ones above 1300 cm⁻¹, of the atoms around the reacting bonds alone. A slab's gap and edges are those of the whole thin slab at its k-points, surface states and underside included, so they aren't the material's own. Where a molecule has no bound empty level, its LUMO is a state of its box. The dipole is the whole cell's, and is positive where its positive end is on top. Bader's charges are from VASP's smooth valence density, in basins that critic2 found, and in tests lay up to 0.23 e from those of our DFT code (about 6% of Si's, and 10% of H's). ", "in_order": [{"state": "the surface before the step", "is": "a minimum", "lengths_Å": {"Si74–O78": 1.61}, "bonded_neighbours_Å": {"Si74": "O78 1.61, Cl103 2.01, Cl101 2.03, Cl100 2.04", "O78": "Si74 1.61, Si71 1.64"}, "bader_charges_e": {"Si74": 3.01, "O78": -1.62}, "gap_eV": {"r²SCAN+rVV10": 6.41, "HSE06-D3(BJ)": 7.5}, "band_edges_from_the_vacuum_eV": {"r²SCAN+rVV10": {"highest_filled": -8.06, "lowest_empty": -1.65}, "HSE06-D3(BJ)": {"highest_filled": -9.0, "lowest_empty": -1.5}}, "dipole_e_Å": -0.24, "angles_deg": {"Si74–O78–Si71": 134}}, {"state": "the arriving gas", "is": "a molecule of HF", "lengths_Å": {"F105–H106": 0.92}, "stiff_vibrations_per_cm": [4055], "bonded_neighbours_Å": {"F105": "H106 0.92", "H106": "F105 0.92"}, "bader_charges_e": {"F105": -0.77, "H106": 0.77}, "homo_lumo_gap_eV": {"r²SCAN+rVV10": 9.72, "HSE06-D3(BJ)": 10.73}}, {"state": "the path's start", "is": "a minimum", "energy_eV": -0.64, "lengths_Å": {"Si74–F105": 4.36, "O78–H106": 3.38, "F105–H106": 0.97, "Si74–O78": 1.62}, "stiff_vibrations_per_cm": [3058], "bonded_neighbours_Å": {"Si74": "O78 1.62, Cl100 2.01, Cl103 2.01, Cl101 2.04", "O78": "Si74 1.62, Si71 1.65", "F105": "H106 0.97", "H106": "F105 0.97"}, "bader_charges_e": {"Si74": 3.0, "O78": -1.61, "F105": -0.8, "H106": 0.77, "sum over the atoms from the gas": -0.04}, "gap_eV": {"r²SCAN+rVV10": 6.39, "HSE06-D3(BJ)": 7.48}, "dipole_e_Å": -0.28}, {"state": "saddle 1", "is": "a saddle", "energy_eV": 0.7, "lengths_Å": {"Si74–F105": 1.86, "O78–H106": 1.21, "F105–H106": 1.18, "Si74–O78": 1.73}, "angles_deg": {"H106–F105–Si74": 78, "O78–Si74–F105": 73, "F105–H106–O78": 127, "Si74–O78–H106": 82}, "imaginary_wavenumber_per_cm": 897, "stiff_vibrations_per_cm": [1890], "bonded_neighbours_Å": {"Si74": "O78 1.73, F105 1.86, Cl100 2.03, Cl103 2.03, Cl101 2.16", "O78": "H106 1.21, Si71 1.67, Si74 1.73", "F105": "H106 1.18, Si74 1.86", "H106": "F105 1.18, O78 1.21"}, "bader_charges_e": {"Si74": 3.01, "O78": -1.56, "F105": -0.79, "H106": 0.7}, "gap_eV": {"r²SCAN+rVV10": 6.16, "HSE06-D3(BJ)": 7.02}, "dipole_e_Å": -0.58}, {"state": "intermediate 1", "is": "a minimum", "energy_eV": -0.22, "lengths_Å": {"Si74–F105": 1.61, "O78–H106": 1.05, "F105–H106": 2.24, "Si74–O78": 1.78}}, {"state": "intermediate 2", "is": "a minimum", "energy_eV": -0.23, "lengths_Å": {"Si74–F105": 1.61, "O78–H106": 1.05, "F105–H106": 2.22, "Si74–O78": 1.79}}, {"state": "saddle 2", "is": "a saddle", "energy_eV": -0.14, "lengths_Å": {"Si74–F105": 1.61, "O78–H106": 1.02, "F105–H106": 2.16, "Si74–O78": 1.9}, "angles_deg": {"H106–F105–Si74": 80, "O78–Si74–F105": 82, "F105–H106–O78": 86, "Si74–O78–H106": 111}, "stiff_vibrations_per_cm": [1341, 2730], "bonded_neighbours_Å": {"Si74": "F105 1.61, O78 1.90, Cl100 2.06, Cl103 2.09, Cl101 2.18", "O78": "H106 1.02, Si71 1.68, Si74 1.90", "F105": "Si74 1.61", "H106": "O78 1.02"}, "bader_charges_e": {"Si74": 3.02, "O78": -1.56, "F105": -0.83, "H106": 0.73}, "gap_eV": {"r²SCAN+rVV10": 5.41, "HSE06-D3(BJ)": 6.3}, "dipole_e_Å": -0.81}, {"state": "the path's end", "is": "a minimum", "energy_eV": -0.43, "lengths_Å": {"Si74–F105": 1.57, "O78–H106": 0.98, "F105–H106": 2.81, "Si74–O78": 3.1}, "stiff_vibrations_per_cm": [3445], "bonded_neighbours_Å": {"Si74": "F105 1.57, Cl100 2.02, Cl103 2.02, Cl101 2.03", "O78": "H106 0.98, Si71 1.61", "F105": "Si74 1.57", "H106": "O78 0.98"}, "bader_charges_e": {"Si74": 3.02, "O78": -1.5, "F105": -0.82, "H106": 0.7}, "gap_eV": {"r²SCAN+rVV10": 6.25, "HSE06-D3(BJ)": 7.32}, "dipole_e_Å": -0.28}, {"state": "the surface after the step", "is": "a minimum", "lengths_Å": {"O78–H106": 0.98}, "stiff_vibrations_per_cm": [3506], "bonded_neighbours_Å": {"O78": "H106 0.98, Si71 1.60", "H106": "O78 0.98"}, "bader_charges_e": {"O78": -1.5, "H106": 0.69}, "gap_eV": {"r²SCAN+rVV10": 6.23, "HSE06-D3(BJ)": 7.32}, "band_edges_from_the_vacuum_eV": {"r²SCAN+rVV10": {"highest_filled": -7.97, "lowest_empty": -1.74}, "HSE06-D3(BJ)": {"highest_filled": -8.92, "lowest_empty": -1.6}}, "dipole_e_Å": -0.3}, {"state": "the leaving gas", "is": "a molecule of SiCl₃F", "lengths_Å": {"Si74–F105": 1.57}, "bonded_neighbours_Å": {"Si74": "F105 1.57, Cl103 2.01, Cl100 2.01, Cl101 2.01", "F105": "Si74 1.57"}, "bader_charges_e": {"Si74": 3.03, "F105": -0.83}, "homo_lumo_gap_eV": {"r²SCAN+rVV10": 7.5, "HSE06-D3(BJ)": 8.22}}]}, "structures": {"about": "Positions in Å of the reacting groups and the atoms that hold them, with the vacuum along +z. The minima and saddles are r²SCAN+rVV10's. The slab is periodic in its plane, so two bonded atoms may be printed a cell apart.", "the path's start": "Si71 10.83 0.40 14.54; Si74 9.55 0.92 17.22; O78 9.64 0.40 15.68; Cl100 10.57 -0.30 18.45; Cl101 10.35 2.79 17.31; Cl103 7.61 1.01 17.73; F105 7.61 -2.92 16.50; H106 7.48 -2.19 15.88", "saddle 1": "Si71 10.79 0.36 14.54; Si74 9.28 1.01 17.24; O78 9.59 0.29 15.70; Cl100 10.49 0.38 18.75; Cl101 10.36 2.80 16.71; Cl103 7.56 1.96 17.78; F105 8.37 -0.61 17.22; H106 8.87 -0.58 16.15", "saddle 2": "Si71 10.73 0.29 14.56; Si74 8.99 1.04 17.24; O78 9.43 0.15 15.62; Cl100 10.64 0.47 18.33; Cl101 9.74 2.80 16.19; Cl103 7.83 2.27 18.46; F105 7.95 -0.17 17.38; H106 8.75 -0.58 15.41", "the path's end": "Si71 10.69 0.37 14.60; Si74 9.27 1.47 18.56; O78 9.50 0.34 15.69; Cl100 10.71 0.07 18.67; Cl101 9.90 3.07 17.47; Cl103 8.83 2.12 20.42; F105 7.94 0.89 17.95; H106 8.74 -0.26 15.52"}, "run_times": ["search for the lowest product with the learned potential PET-MAD and D3(BJ), 3 runs (102 to 106 atoms): 515 to 858 s each on 16 vCPUs (AMD EPYC).", "relaxations with the learned potential PET-MAD and D3(BJ) (104 atoms): 312 s on 8 vCPUs (Intel Xeon).", "search for the step's paths with the learned potential PET-MAD and D3(BJ) (106 atoms): 3,716 s on 16 vCPUs (AMD EPYC).", "starts for a second search with the learned potential PET-MAD and D3(BJ) (106 atoms): 364 s on 8 vCPUs (AMD EPYC).", "searches for saddles and their ends with a learned potential, and not DFT (106 atoms): 71 s on one shared H100.", "single points on a second search's paths with the learned potential PET-MAD and D3(BJ) (106 atoms): 120 s on 4 vCPUs (AMD EPYC).", "first guesses at the step's saddles with the learned potential PET-MAD and D3(BJ) (106 atoms): 478 s on 16 vCPUs (AMD EPYC).", "relaxations with a learned potential, and not DFT (101 atoms): 55 s on one shared H100.", "checks of the proposed structures with the learned potential PET-MAD and D3(BJ) (106 atoms): 47 s on 8 vCPUs (AMD EPYC).", "search for adsorbed complexes with the learned potential PET-MAD and D3(BJ), 2 runs (106 atoms): 578 to 710 s each on 16 vCPUs (Intel Xeon).", "single points of a molecule or a capped cluster in HSE06-D3(BJ), ωB97M-V, r²SCAN+rVV10, in a triple-zeta basis, in PySCF, 8 runs (2 to 11 atoms): 10 to 88 s each on 8 vCPUs (AMD EPYC, Intel Xeon).", "CCSD(T) of a molecule or a capped cluster in a triple-zeta basis, with MP2 in a quadruple-zeta one, in PySCF, 4 runs (2 to 9 atoms): 10 to 98 s each on 8 vCPUs (AMD EPYC, Intel Xeon).", "CCSD(T) of a molecule or a capped cluster in a triple-zeta basis, with MP2 in a quadruple-zeta one, in PySCF, 4 runs (11 atoms): 138 to 250 s each on 16 vCPUs (AMD EPYC, Intel Xeon)."]}